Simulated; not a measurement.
{"formula": "Mg8In5Ga", "space_group": "I-4", "property": "optical response and colour of a metal", "method": {"name": "r²SCAN", "program": "dft", "known_error": "In our tests on 21 metals, its reflectance near 633 nm missed the measured one by 4 percentage points in the median, but by 19 to 28 in copper, TiN and AuAl₂, and in an earlier test by 38 in VN."}, "notes": ["The spectrum is that of independent particles, without local fields or spin–orbit coupling. The free electrons' damping isn't calculated, but taken as 0.1 eV. The transitions between bands are smeared by 0.1 eV, and their lifetimes, which would smooth peaks and dips, are left out.", "A reflectance is a flat surface's at normal incidence, and the colour is that of its mirror reflection in daylight. They and ε are means over polarisations. The film is free-standing and has that mean ε, and the sunlight is AM1.5G. The sphere is far smaller than the wavelength, and a value for a range is a mean over photon energy.", "The lowest plasmon is taken as the first energy at which ε₁ rises through zero with an ε₂ under 2, or under 5 if that zero is sharp. The strongest peak of energy loss can lie far higher. Over 8 eV ε₁ often grazes zero, so the plasmon can be many eV wide, and another zero could have counted. Its energy hasn't been tested against measurement."], "values": {"unscreened_plasma_energy_of_free_electrons_eV": 4.59, "least_unscreened_plasma_energy_over_polarisations_eV": 4.42, "polarisation_of_plasmon_and_onset": "none, as they are those of the mean ε", "lowest_plasmon_eV": 11.47, "interband_onset_eV": null, "reflectance_percent": {"450 nm": 83, "550 nm": 83, "633 nm": 83, "650 nm": 83}, "permittivity_at_633_nm": {"ε1": -32, "ε2": 21}, "interband_ε2": {"0.5 eV": 188, "0.75 eV": 132, "1 eV": 89, "1.25 eV": 58, "1.5 eV": 38, "2 eV": 19, "3 eV": 6.1, "5 eV": 1.3}, "plasmonic_quality_−ε1/ε2_at_633_nm": 1.5, "colour_CIELAB": {"L*": 93, "a*": 0, "b*": 0, "C*": 0}, "sunlight_absorbed_by_an_opaque_piece_percent": 16, "daylight_through_a_10_nm_film_percent": 17, "width_of_hyperbolic_range_eV": 0.0, "absorption_of_a_small_sphere_in_water_um2_per_um3": {"400 to 700 nm": 6.7, "700 to 1350 nm": 1.6}, "mean_interband_ε2_from_800_to_2500_nm": 95}, "structure": {"cell": {"a": 8.581, "c": 8.877}, "sites": [["Mg", "8g", 0.0626, 0.3275, 0.9182], ["Mg", "8g", 0.0902, 0.1951, 0.2516], ["In", "2a", 0, 0, 0], ["In", "8g", 0.1021, 0.2138, 0.5855], ["Ga", "2c", 0, 0.5, 0.25]], "relaxed_in": "r²SCAN", "starting_structure": "a calculated one from the Alexandria database"}, "ground_state": {"method": "r²SCAN", "program": "dft", "energy_above_hull_meV_per_atom": 103, "magnetic_order": "none"}, "notes_on_the_results": {"notes": ["The free electrons' plasma energy is 4.59 eV (4.4 across c and 4.9 along c). With the transitions between bands, the lowest plasmon lies at 11.47 eV, where the mean ε₁ rises through zero and ε₂, with the free electrons' part, is 0.12.", "The mean ε₂ of the transitions between bands is already over 1 at 0.3 eV, the lowest energy that is looked at, so no onset is given. A clear window, in which it stays under 1 just above the plasmon, is looked for only where the plasmon lies under 5 eV.", "At 633 nm, depending on the polarisation, it reflects 84% across c and 81% along c, a contrast of 3 points.", "The absorption of a small sphere of it in water has no strong, clear peak between 0.5 and 5 eV, but rises to 176 μm² per μm³ by 5 eV. The sphere's plasmon needs ε₁ near −3.5 and a small ε₂."]}, "run_times": {"this_property": ["r²SCAN single point with independent-particle optics (14 atoms, 192 k-points, 172 bands, k·p interpolation between the k-points): 3.9 min on 4 vCPUs (Intel Xeon)."]}}